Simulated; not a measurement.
{"material": "amorphous C₅₈H₂₈Si₁₄ at 1.901 g/cm³", "family": "covalent amorphous films", "design": {"base": "C", "second": "H", "second_percent": 28, "third": "Si", "third_percent": 14, "fourth": null, "fourth_percent": 0, "packing": 74}, "nominal_atomic_percent": {"C": 58.0, "H": 28.0, "Si": 14.0}, "method": "One cell of this glass, which learned potentials quenched from the melt and DFT then relaxed. One cell's values scatter about the glass's. Springs hindered gas molecules from forming while it was hot, and where there is Si they also hinder any O from bonding to C or H. The density is an input. So fast a quench leaves far more dangling bonds than a real film has, and the composition may really crystallise or unmix. VASP then calculated the cells in r²SCAN+rVV10 at one k-point, without spin. A cell counts as relaxed if no force is over 0.15 eV/Å. A learned potential proposes how the ions follow a strain or a field, and directions in which it slides are pinned. That can leave one cell's modulus a fifth too high. The moduli are Voigt's averages, an upper bound. Neighbours are counted within 0.4 Å of the sum of their covalent radii but not across four-membered rings, and their means are over the atoms other than hydrogen. The mean bond length averages each kind of bond's median, and leaves out bonds to hydrogen. The formation energy is from the elements' crystals and molecules, whose runs had their own cutoff and k-meshes, with no correction. The electrons' responses are plain r²SCAN's. The spectrum is of independent electrons on a finer mesh, with the empty bands raised by HSE06's shift. The index is at 633 nm, from ε∞ in a finite field, with that spectrum's dispersion. A defect's absorption can pull a cell's index below √ε∞.", "check_against_measurements": {"summary": "Against measurements on deposited films, at their measured densities, this method's mean error, and its root-mean-square error in a change, were: Young's modulus 15% high and 31% (9 cases, and 4 with no value); index 31% high and 76% (10 cases, and 7 with no value); dielectric constant κ 4% low and 23% (13 cases, and 1 with no value). Over amorphous materials of all sorts, they were 1% high and 2% for 50 bond lengths, and 1% high and 13% for 53 coordination numbers. The index did no better than predicting no change. No formation energy or thermal conductivity was compared.", "properties": {"Young's modulus": {"bar": "missed, with an error in a change of 31%, against a bar of 22% and 143% for predicting no change", "least_change_taken_as_resolved": "37%"}, "dielectric constant κ": {"bar": "missed, with an error in a change of 23%, against a bar of 15% and 40% for predicting no change", "least_change_taken_as_resolved": "27%"}, "mean bond length": {"bar": "missed, with an error in a change of 2.7% among films, against a bar of 2% and 22% for predicting no change", "least_change_taken_as_resolved": "4%"}, "mean coordination number": {"bar": "missed, with an error in a change of 13% (15% among films), against a bar of 10% and 69% for predicting no change", "least_change_taken_as_resolved": "17%"}}, "failed": {"refractive index": "an error in a change of 76%, against a bar of 3.5% and 18% for predicting no change"}}, "atoms_in_the_cell": {"C": 70, "H": 34, "Si": 17}, "density_g_per_cm3": 1.901, "youngs_modulus_gpa": 128.38, "mean_coordination": 3.471, "mean_bond_length_angstrom": 1.676, "formation_energy_ev_per_atom": 0.247, "pressure_gpa": -0.792, "bulk_modulus_gpa": 87.677, "shear_modulus_gpa": 51.109, "hse06_gap_between_levels_at_gamma_ev": 0.383, "failures": ["It gave no response to a field. Its ε∞ was very uneven or far too large, as a level in the gap can make it, and is left out."], "structure_from_the_learned_potential": {"cubic_cell_side_angstrom": 10.571, "positions_angstrom": {"C": [[4.012, 1.552, 7.377], [7.896, 3.697, 8.93], [8.094, 1.559, 10.254], [0.054, 1.134, 4.06], [1.044, 3.111, 7.391], [7.607, 6.561, 3.437], [2.253, 5.322, 7.066], [8.414, 7.249, 8.156], [2.04, 3.898, 6.864], [6.444, 5.915, 7.437], [4.651, 2.646, 4.926], [7.082, 4.367, 2.434], [5.562, 0.449, 0.158], [2.92, 7.015, 10.469], [6.624, 3.615, 6.247], [7.324, 8.685, 2.249], [6.802, 2.973, 2.567], [9.03, 4.604, 4.022], [7.86, 7.524, 4.558], [3.916, 7.89, 0.681], [8.501, 4.805, 8.33], [7.704, 0.857, 6.332], [2.25, 0.528, 5.948], [7.872, 5.146, 3.41], [9.28, 3.211, 4.033], [9.899, 4.794, 8.112], [3.684, 0.398, 6.368], [5.864, 2.256, 1.769], [5.594, 7.082, 7.42], [4.523, 4.663, 6.826], [10.093, 5.51, 4.535], [7.888, 9.784, 8.277], [0.208, 1.578, 10.007], [6.733, 5.078, 1.26], [9.849, 7.244, 8.149], [4.826, 2.968, 1.107], [7.587, 8.395, 8.074], [4.187, 9.728, 7.241], [6.828, 6.441, 1.153], [7.142, 7.21, 2.284], [3.3, 0.145, 3.233], [0.206, 9.31, 9.275], [0.007, 3.546, 8.288], [0.196, 8.385, 8.289], [3.071, 5.647, 3.401], [3.659, 5.747, 7.0], [6.899, 1.357, 5.129], [6.244, 8.329, 7.65], [10.513, 2.584, 4.146], [5.904, 4.722, 6.832], [10.529, 6.044, 7.799], [2.771, 3.073, 10.33], [9.893, 9.327, 10.492], [3.47, 8.361, 6.845], [6.061, 0.209, 4.462], [3.301, 8.95, 1.581], [6.062, 2.616, 5.478], [5.706, 9.609, 7.374], [6.873, 0.029, 7.482], [8.665, 2.66, 9.446], [6.004, 0.836, 1.477], [7.756, 5.989, 7.955], [1.281, 6.257, 7.319], [4.198, 0.916, 10.446], [10.042, 2.617, 9.219], [2.539, 4.547, 10.509], [4.118, 9.414, 2.817], [4.216, 7.048, 7.135], [3.358, 5.585, 10.321], [3.992, 2.392, 0.206]], "H": [[4.638, 3.991, 1.396], [7.565, 8.99, 1.226], [6.615, 6.926, 0.208], [7.492, 2.0, 0.469], [4.568, 3.351, 4.097], [2.361, 8.552, 1.993], [6.89, 7.906, 4.891], [0.852, 3.155, 4.3], [8.917, 10.121, 8.242], [2.509, 2.805, 9.298], [1.938, 7.031, 0.378], [9.848, 5.904, 5.52], [8.082, 1.726, 6.873], [6.822, 3.682, 9.064], [0.469, 4.997, 4.656], [7.69, 3.573, 6.407], [8.378, 7.13, 5.42], [2.688, 4.673, 3.094], [2.502, 6.424, 2.896], [4.387, 5.419, 10.011], [4.124, 5.73, 3.132], [4.657, 8.325, 0.002], [6.137, 9.911, 5.126], [2.965, 5.76, 4.477], [4.117, 8.615, 3.582], [3.508, 8.413, 5.737], [6.429, 4.511, 0.397], [10.447, 8.897, 0.766], [10.236, 6.363, 3.876], [4.487, 7.239, 1.346], [1.508, 4.797, 0.19], [5.1, 1.576, 7.536], [2.764, 7.448, 9.476], [9.017, 8.69, 10.37]], "Si": [[1.16, 0.308, 9.002], [4.327, 0.857, 4.626], [3.657, 3.113, 6.455], [7.91, 2.034, 3.652], [1.507, 8.067, 6.952], [9.343, 0.459, 2.832], [3.489, 0.39, 8.742], [9.675, 0.262, 5.699], [8.783, 8.884, 3.553], [9.529, 0.566, 0.437], [0.33, 8.841, 4.944], [0.886, 1.254, 6.932], [6.896, 0.395, 9.432], [1.652, 0.087, 4.281], [1.424, 2.082, 0.776], [2.94, 0.251, 1.327], [6.019, 10.034, 2.719]]}}, "structure_relaxed_by_dft": {"cubic_cell_side_angstrom": 10.571, "positions_angstrom": {"C": [[4.024, 1.573, 7.373], [7.887, 3.658, 8.969], [8.109, 1.512, 10.274], [0.065, 1.154, 4.045], [1.045, 3.12, 7.413], [7.588, 6.57, 3.459], [2.242, 5.331, 7.049], [8.401, 7.224, 8.158], [2.019, 3.897, 6.86], [6.411, 5.889, 7.483], [4.648, 2.648, 4.906], [7.076, 4.37, 2.457], [5.525, 0.468, 0.184], [2.955, 7.044, 10.409], [6.602, 3.58, 6.301], [7.352, 8.694, 2.257], [6.796, 2.974, 2.577], [8.997, 4.607, 4.081], [7.807, 7.545, 4.598], [3.95, 7.907, 0.645], [8.482, 4.788, 8.377], [7.697, 0.848, 6.35], [2.255, 0.581, 5.925], [7.833, 5.149, 3.455], [9.276, 3.222, 4.039], [9.877, 4.769, 8.133], [3.682, 0.408, 6.375], [5.869, 2.277, 1.752], [5.565, 7.064, 7.434], [4.498, 4.663, 6.822], [10.069, 5.52, 4.569], [7.884, 9.764, 8.264], [0.245, 1.544, 10.051], [6.754, 5.084, 1.266], [9.836, 7.223, 8.133], [4.874, 3.011, 1.038], [7.582, 8.382, 8.054], [4.182, 9.721, 7.231], [6.875, 6.442, 1.151], [7.174, 7.214, 2.291], [3.332, 0.119, 3.216], [0.212, 9.294, 9.237], [0.014, 3.536, 8.34], [0.175, 8.381, 8.239], [3.046, 5.649, 3.377], [3.635, 5.754, 6.972], [6.892, 1.355, 5.152], [6.232, 8.312, 7.629], [10.536, 2.62, 4.085], [5.875, 4.708, 6.875], [10.516, 6.02, 7.792], [2.739, 3.104, 10.371], [9.933, 9.286, 10.48], [3.462, 8.369, 6.816], [6.071, 0.203, 4.481], [3.323, 8.954, 1.558], [6.059, 2.614, 5.495], [5.687, 9.591, 7.359], [6.85, 0.02, 7.501], [8.675, 2.641, 9.488], [6.011, 0.859, 1.482], [7.736, 5.969, 7.996], [1.264, 6.256, 7.293], [4.179, 0.965, 10.425], [10.063, 2.602, 9.271], [2.537, 4.59, 10.527], [4.148, 9.385, 2.814], [4.196, 7.051, 7.118], [3.371, 5.604, 10.271], [4.003, 2.437, 0.169]], "H": [[4.69, 4.038, 1.325], [7.598, 8.999, 1.229], [6.712, 6.925, 0.19], [7.554, 1.931, 0.538], [4.569, 3.339, 4.064], [2.389, 8.534, 1.973], [6.818, 7.899, 4.92], [0.877, 3.199, 4.221], [8.908, 10.121, 8.215], [2.44, 2.827, 9.35], [1.963, 7.074, 0.309], [9.803, 5.974, 5.527], [8.095, 1.703, 6.905], [6.807, 3.61, 9.08], [0.433, 4.99, 4.74], [7.658, 3.499, 6.52], [8.315, 7.155, 5.474], [2.68, 4.672, 3.054], [2.497, 6.425, 2.84], [4.392, 5.416, 9.932], [4.112, 5.73, 3.15], [4.695, 8.358, 10.547], [6.145, 9.892, 5.138], [2.895, 5.766, 4.452], [4.145, 8.579, 3.575], [3.503, 8.428, 5.704], [6.468, 4.512, 0.397], [10.554, 8.906, 0.741], [10.251, 6.339, 3.866], [4.515, 7.236, 1.306], [1.526, 4.872, 0.263], [5.112, 1.617, 7.547], [2.824, 7.479, 9.408], [9.082, 8.603, 10.41]], "Si": [[1.153, 0.301, 8.973], [4.327, 0.853, 4.618], [3.63, 3.103, 6.409], [7.907, 2.039, 3.669], [1.489, 8.07, 6.894], [9.338, 0.47, 2.852], [3.485, 0.432, 8.73], [9.68, 0.274, 5.679], [8.757, 8.899, 3.614], [9.545, 0.514, 0.442], [0.323, 8.824, 4.862], [0.88, 1.26, 6.934], [6.881, 0.382, 9.45], [1.656, 0.083, 4.264], [1.424, 2.091, 0.861], [2.945, 0.265, 1.334], [6.036, 10.032, 2.721]]}}, "run_times": ["melt and quenches on learned NEPs in LAMMPS, and an anneal on PET-MAD-S 1.6, 6 runs (121 to 122 atoms): 3,787 to 4,012 s each on 4 vCPUs (Intel Xeon).", "r²SCAN+rVV10 relaxation in VASP, 6 runs (121 to 122 atoms): 364 to 832 s each on 16 vCPUs (AMD EPYC, Intel Xeon).", "r²SCAN response to a field in VASP, with no result, 3 runs: 60 to 100 s each on 16 vCPUs (AMD EPYC).", "r²SCAN+rVV10 elastic constants in VASP, 6 runs (121 to 122 atoms): 551 to 1,011 s each on 16 vCPUs (AMD EPYC, Intel Xeon).", "HSE06 levels in VASP, 4 runs (121 to 122 atoms): 61 to 120 s each on 16 vCPUs (AMD EPYC, Intel Xeon).", "r²SCAN optical spectrum in VASP, 4 runs (121 to 122 atoms): 255 to 801 s each on 16 vCPUs (AMD EPYC, Intel Xeon).", "r²SCAN response to a field in VASP (121 atoms): 2,108 s on 16 vCPUs (AMD EPYC).", "a step, with no result: 7,237 s on 16 vCPUs (AMD EPYC).", "r²SCAN+rVV10 force constants in VASP (121 atoms): 781 s on 16 vCPUs (AMD EPYC)."]}